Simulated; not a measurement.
{"formula": "Fe9O10", "space_group": "P-1", "property": "a calculation that gave no result", "of": {"calculation": "a slab", "settings": {"faces": 3, "most_electrons": 3000, "hybrid_electrons": 1650, "states": true, "thickness": 12, "hybrid": true}, "face": "(2 -2 1)"}, "method": {"name": "a slab, for the crystal as relaxed in r²SCAN+U (U = 2.5 eV on Fe)", "program": "dft"}, "notes": ["The remaining notes are on the crystal's structure and ground state.", "In our tests on oxides, the gap in r²SCAN with a U missed measured ones by 0.5 eV on average, and was about as often too wide as too narrow.", "r²SCAN+U can choose the wrong magnetic order, or give one to a crystal that really has none."], "caution": "The crystal's structure or ground state is in some doubt; see the notes after the results.", "structure": {"cell": {"a": 5.263, "b": 6.1, "c": 6.821, "alpha": 103.55, "beta": 97.33, "gamma": 107.57}, "sites": [["Fe", "1a", 0, 0, 0], ["Fe", "2i", 0.1928, 0.8909, 0.3869], ["Fe", "2i", 0.2004, 0.4022, 0.3845], ["Fe", "2i", 0.3705, 0.7906, 0.8011], ["Fe", "2i", 0.4134, 0.3057, 0.8039], ["O", "2i", 0.1101, 0.9481, 0.7036], ["O", "2i", 0.1197, 0.4406, 0.6797], ["O", "2i", 0.3197, 0.329, 0.1122], ["O", "2i", 0.3304, 0.8656, 0.0975], ["O", "2i", 0.4992, 0.2341, 0.4827]], "relaxed_in": "r²SCAN+U (U = 2.5 eV on Fe)", "starting_structure": "a calculated one from the Materials Project"}, "ground_state": {"method": "r²SCAN+U", "program": "dft", "energy_above_hull_meV_per_atom": 42, "magnetic_order": "ferrimagnetic"}, "notes_on_the_results": {"notes": ["The slab of (2 -2 1) gave no values. A run needed more time or memory than it was given.", "The remaining notes are on the crystal's structure and ground state.", "The lowest calculated mixture of competing phases rests on the fitted energy of Fe, with which that metal's compounds are usually off by 0.1 eV for each of its atoms, and seldom by over 0.3. Alloys and other metal-rich compounds of Fe are left out in r²SCAN+U, and one of them might lower the mixture."]}, "run_times": {"this_calculation": ["The learned potential PET-OMat, first guess at the structure, which DFT may not use (19 atoms): 7 s on 4 vCPUs (Intel Xeon).", "The learned potential PET-OMat, screening and relaxations of candidate slabs, 4 runs: from 49 s (at most 96 atoms, 1 face) to 4.6 min (at most 96 atoms, 18 faces) on 16 vCPUs (AMD EPYC), summing to 10 min.", "r²SCAN+U relaxation in a fixed cell, 3 runs (spin-polarised): from 65 s (19 atoms, 96 k-points, 6 steps) to 17 min (152 atoms, 6 k-points, cell with vacuum, 7 steps) on 16 vCPUs (AMD EPYC), summing to 32 min.", "r²SCAN+U single point, 3 runs (spin-polarised): from 20 s (19 atoms, 96 k-points) to 6.5 min (152 atoms, 8 k-points, cell with vacuum) on 16 vCPUs (AMD EPYC), summing to 10 min.", "r²SCAN+U single point with band energies (152 atoms, 8 k-points, bands at 17 k-points, spin-polarised, cell with vacuum): 15 min on 16 vCPUs (AMD EPYC).", "r²SCAN+U single point with band energies (19 atoms, 36 k-points, bands at 1 k-point, spin-polarised): 21 s on 4 vCPUs (AMD EPYC).", "r²SCAN+U relaxation in a fixed cell, with its SCF unconverged, 3 runs (95 atoms, 6 k-points, spin-polarised, cell with vacuum): 44 to 74 min each on 16 vCPUs (AMD EPYC), summing to 2.8 h.", "r²SCAN+U relaxation in a fixed cell, with its SCF unconverged (95 atoms, 6 k-points, spin-polarised, cell with vacuum): 88 min on 32 vCPUs (AMD EPYC).", "r²SCAN+U relaxation in a fixed cell, unfinished (95 atoms, 6 k-points, spin-polarised, cell with vacuum): 5.0 h on 32 vCPUs (AMD EPYC).", "HSE06 single point with band energies (19 atoms, 36 k-points, bands at 5 k-points, spin-polarised): 94 s on 16 vCPUs (AMD EPYC).", "Together these used 270 vCPU-hours."]}}